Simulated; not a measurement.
{"molecule": "2-C4F8", "what": "The cross section and rate for the ionisation of (E)-octafluoro-2-butene by electrons, with its polarisability, in the gas", "formula": "C4F8", "smiles": "FC(F)(F)/C(F)=C(\\F)C(F)(F)F", "about": "Each species is calculated as one molecule in vacuum, in its lowest form found. Molecules are chosen to fill series, and some have never been made.", "series": ["The ions of unsaturated perfluorocarbons, in the gas"], "method": {"structure": "The lowest form found of the neutral, a singlet, from starts that the learned potential OrbMol-v2 proposed. It was relaxed in ωB97X-D3(BJ), in PySCF.", "cross_section": "The binary-encounter-Bethe (BEB) model of Kim and Rudd (Phys. Rev. A 50, 3954), a formula with no fitted constant, on the binding and kinetic energies of Hartree–Fock orbitals from PySCF 2.15.1. Those are in def2-TZVP. The level with the largest share (99%) of the orbital that ωB97X-D3(BJ)'s ion lacks is moved to ωB97M-V's vertical ionisation energy, as is any that lies above that, and the others keep Hartree–Fock's energies, which are often too deep. The rates depend strongly on those levels, so they're rougher than the peak. It's the total over all the ions that a collision gives, but leaves out excitation followed by autoionisation. Orbitals of like energies are listed together.", "on_G₀W₀'s_levels": "The same sum, on ωB97X-D3(BJ)'s orbitals in that basis, with their binding energies from PySCF's G₀W₀ (density-fitted, by analytic continuation), and with no level moved. Each estimates a band of the photoelectron spectrum, without spin–orbit coupling, though beyond about 20 eV a real band often breaks up into satellites. Levels that DFT puts deeper than 40 eV only keep DFT's energies, and are marked so. A level's make-up is Löwdin's, in the free atoms' orbitals.", "dipole_and_polarisability": "ωB97M-V without its VV10 term, in PySCF, with all electrons in x2c-TZVPPall and diffuse functions. The polarisability is the electronic part alone, from the dipole in small static fields."}, "checks_against_measurements": ["On 13 measured peak cross sections of main-group molecules (etchants, CO2 and halides of Si, Ga, Ge and Sn), BEB on Hartree–Fock's levels is off by a mean of 1.54 Å² (20.6%), and it misses the limits that were set beforehand (20% in values, 50% in their differences, and 85% of those with the right sign). Its mean signed error is -9.8%, and its largest is 3.71 Å². Its differences between related molecules are 38% off, and 10 of the 11 that are clearly not zero have the right sign. On those 13, BEB on G₀W₀'s levels is off by 22.7%, and misses the limits too. On 7 more (alcohols, oxides of nitrogen and C2H2), which are too few to judge, the two are off by 12.5% and 20.6%, or 16.1% and 19.5% with a rough value for SiMe4.", "The rates, and the cross sections away from the peak, aren't checked.", "On 240 measured photoelectron bands up to 20 eV, of 50 small closed-shell molecules with no metal (matched in order), G₀W₀ is off by a mean of 0.24 eV (1.6%) and at most 1.0 eV, which passes the limit of 3% that was set beforehand. On 58 measured first bands of closed shells, many with heavy atoms, G₀W₀ is off by a mean of 0.15 eV (1.3%) and at most 0.5 eV, which passes the limit of 3% that was set beforehand. Radicals' aren't checked.", "On 16 measured polarisabilities (of hydrides, halides, three metallocenes and OsO4), ωB97M-V is off by a mean of 0.31 Å³ (3.6%), which passes the limit of 6% that was set beforehand, as do its trends. Its mean signed error is -2.2%, and its largest is 0.93 Å³. Its differences between related molecules are 11% off, and 23 of the 23 that are clearly not zero have the right sign."], "vertical_ionisation_energy_eV": {"ωB97M-V": 11.37, "PBE0-D3(BJ)": 11.31, "r²SCAN-D4": 11.08, "B2GP-PLYP-D3(BJ)": 11.52}, "Hartree–Fock_orbitals_[binding_eV,kinetic_eV,electrons]": [[12.3, 49.4, 2, "moved to the ionisation energy"], [16.0, 78.3, 2], [17.8, 80.0, 2], [18.6, 93.7, 8], [18.9, 91.6, 4], [19.8, 86.6, 8], [20.1, 85.2, 4], [20.6, 81.1, 2], [21.0, 74.3, 2], [21.8, 77.9, 2], [23.2, 74.8, 8], [23.8, 69.5, 4], [25.2, 71.5, 2], [27.0, 75.7, 2], [29.0, 65.4, 2], [31.6, 57.9, 2], [45.6, 103.4, 12], [48.0, 90.6, 4], [312.4, 436.2, 8], [717.5, 1013.4, 16]], "BEB_cross_section_Å²": {"12 eV": 0.0456, "15 eV": 0.274, "20 eV": 0.858, "30 eV": 4.16, "50 eV": 8.79, "70 eV": 11.0, "100 eV": 12.2, "200 eV": 11.7, "500 eV": 7.93, "1000 eV": 5.11}, "its_peak": {"eV": 124, "Å²": 12.4}, "BEB_rate_coefficient_for_Maxwellian_electrons_m³_per_s": {"kT = 2 eV": {"value": 4.1e-17, "with_the_methods'_highest_and_lowest_ionisation_energies": [3.8e-17, 4.9e-17]}, "kT = 3 eV": {"value": 4.7e-16, "with_the_methods'_highest_and_lowest_ionisation_energies": [4.4e-16, 5.1e-16]}, "kT = 5 eV": {"value": 4.8e-15, "with_the_methods'_highest_and_lowest_ionisation_energies": [4.7e-15, 5e-15]}, "kT = 10 eV": {"value": 4.1e-14, "with_the_methods'_highest_and_lowest_ionisation_energies": [4.1e-14, 4.2e-14]}}, "on_G₀W₀'s_levels": {"G₀W₀_levels_[binding_eV,kinetic_eV,electrons,make-up]": [[11.6, 59.2, 2, "61% C 2p, 34% F 2p"], [14.2, 84.3, 2, "68% F 2p, 26% C 2p"], [15.7, 83.7, 2, "80% F 2p"], [16.1, 95.9, 6, "99% F 2p"], [16.5, 92.9, 6, "99% F 2p"], [17.3, 87.5, 6, "96% F 2p"], [17.6, 85.6, 6, "98% F 2p"], [17.9, 79.9, 2, "93% F 2p"], [18.4, 68.8, 2, "72% F 2p, 26% C 2p"], [19.6, 79.2, 2, "77% F 2p"], [20.8, 79.4, 2, "75% F 2p"], [21.0, 74.3, 6, "69% F 2p, 21% C 2p"], [21.4, 70.3, 4, "62% F 2p, 27% C 2p"], [22.7, 74.5, 2, "61% F 2p"], [24.1, 78.5, 2, "47% F 2p"], [25.6, 66.0, 2, "31% C 2p, 26% F 2p"], [27.4, 60.3, 2, "47% C 2s, 27% C 2p"], [39.0, 105.5, 8, "81% F 2s"], [39.8, 99.4, 4, "75% F 2s"], [40.4, 88.8, 4, "67% F 2s, 22% C 2s", "DFT's"], [285.7, 435.7, 8, "99% C 1s", "DFT's"], [675.6, 1012.8, 16, "100% F 1s", "DFT's"]], "BEB_cross_section_Å²": {"12 eV": 0.0214, "15 eV": 0.237, "20 eV": 1.61, "30 eV": 5.94, "50 eV": 11.2, "70 eV": 13.6, "100 eV": 14.8, "200 eV": 13.8, "500 eV": 9.22, "1000 eV": 5.91}, "its_peak": {"eV": 117, "Å²": 14.9}, "BEB_rate_coefficient_for_Maxwellian_electrons_m³_per_s": {"kT = 2 eV": 4.5e-17, "kT = 3 eV": 6.3e-16, "kT = 5 eV": 6.9e-15, "kT = 10 eV": 5.7e-14}, "agreement": "Its first level, at 11.64 eV, is 2% above ωB97M-V's vertical ionisation energy. Its peak is 20% above that on Hartree–Fock's levels, and its rate at kT = 3 eV is 35% above theirs."}, "in_ωB97M-V": {"dipole_moment_D": 0.0, "mean_polarisability_Å³": 8.58}, "atoms_in_ωB97X-D3(BJ)_Å": "F 0.000 0.000 0.000; C -0.928 -0.862 0.436; F -0.776 -2.005 -0.246; F -0.703 -1.108 1.724; C -2.310 -0.293 0.177; F -2.485 -0.048 -1.119; C -3.261 -0.049 1.069; F -3.086 -0.294 2.365; C -4.644 0.520 0.810; F -5.572 -0.342 1.247; F -4.795 1.663 1.493; F -4.869 0.766 -0.477", "run_times": ["ωB97X-D3(BJ) relaxations of a neutral species, with its vibrations, and its single points in four functionals and with spin–orbit coupling, and its ions at that structure, its Hartree–Fock orbitals and its dipole in small fields, in PySCF (12 atoms): 1,490 s on 8 vCPUs (AMD EPYC).", "ωB97X-D3(BJ) single points of a neutral and its cation, with the neutral's Hartree–Fock orbitals and G0W0 levels, in PySCF (12 atoms): 143 s on 8 vCPUs (Intel Xeon)."]}